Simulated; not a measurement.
{"formula": "Y4SiI5", "space_group": "C2/m", "property": "optical response and colour of a metal", "method": {"name": "r²SCAN+rVV10", "program": "dft", "known_error": "In our tests on 21 metals, its reflectance near 633 nm missed the measured one by 4 percentage points in the median, but by 19 to 28 in copper, TiN and AuAl₂, and in an earlier test by 38 in VN."}, "notes": ["The spectrum is that of independent particles, without local fields or spin–orbit coupling. The free electrons' damping isn't calculated, but taken as 0.1 eV. The transitions between bands are smeared by 0.1 eV, and their lifetimes, which would smooth peaks and dips, are left out.", "A reflectance is a flat surface's at normal incidence, and the colour is that of its mirror reflection in daylight. They and ε are means over polarisations. The film is free-standing and has that mean ε, and the sunlight is AM1.5G. The sphere is far smaller than the wavelength, and a value for a range is a mean over photon energy. The dip is the lowest clear local minimum from 390 to 750 nm, and its place is only rough.", "The lowest plasmon is taken as the first energy at which ε₁ rises through zero with an ε₂ under 2, or under 5 if that zero is sharp. The strongest peak of energy loss can lie far higher."], "values": {"unscreened_plasma_energy_of_free_electrons_eV": 1.91, "least_unscreened_plasma_energy_over_polarisations_eV": 0.76, "polarisation_of_plasmon_and_onset": "in the direction in which the crystal conducts best", "lowest_plasmon_eV": 1.41, "interband_onset_eV": null, "width_of_clear_window_above_plasmon_eV": 0.0, "reflectance_percent": {"450 nm": 19, "550 nm": 29, "633 nm": 29, "650 nm": 29}, "permittivity_at_633_nm": {"ε1": 4.6, "ε2": 7.2}, "dip_in_reflectance": {"wavelength_nm": 410, "reflectance_percent": 17}, "interband_ε2": {"0.5 eV": 3.1, "0.75 eV": 2.6, "1 eV": 1.7, "1.25 eV": 1.4, "1.5 eV": 4.9, "2 eV": 6.8, "3 eV": 2.7, "5 eV": 3.9}, "colour_CIELAB": {"L*": 59, "a*": -2, "b*": 15, "C*": 15}, "sunlight_absorbed_by_an_opaque_piece_percent": 69, "daylight_through_a_10_nm_film_percent": 55, "width_of_hyperbolic_range_eV": 0.85, "absorption_of_a_small_sphere_in_water_um2_per_um3": {"400 to 700 nm": 15, "700 to 1350 nm": 9.3}, "mean_interband_ε2_from_800_to_2500_nm": 2.6}, "structure": {"cell": {"a": 18.84, "b": 4.172, "c": 8.661, "beta": 103.09}, "sites": [["Y", "4i", 0.1468, 0, 0.0757], ["Y", "4i", 0.4994, 0, 0.7885], ["Si", "2a", 0, 0, 0], ["I", "2c", 0, 0, 0.5], ["I", "4i", 0.328, 0, 0.1747], ["I", "4i", 0.331, 0, 0.6566]], "relaxed_in": "r²SCAN+rVV10", "starting_structure": "a calculated one, made by putting other elements into a structure from the Materials Project or the Crystallography Open Database and relaxing it with the learned potential PET-OMat"}, "ground_state": {"method": "r²SCAN+rVV10", "program": "dft", "energy_above_hull_meV_per_atom": 0, "magnetic_order": "none"}, "notes_on_the_results": {"notes": ["The free electrons' plasma energy is 1.91 eV (3.1 along b, 1.0 at 15° from a and 0.8 at 28° from c). The plasmon is given for light polarised in the direction in which the crystal conducts best. With the transitions between bands, the lowest plasmon lies at 1.41 eV, where that polarisation's ε₁ rises through zero and ε₂, with the free electrons' part, is 1.5.", "Up to 8 eV, the mean ε₂ of the transitions between bands has local peaks of 7.9 at 1.8 eV, 4.9 at 3.8 eV and 7.7 at 6.2 eV. For light polarised in the direction in which the crystal conducts best, the ε₂ of the transitions between bands is already over 1 at 0.3 eV, the lowest energy that is looked at, so no onset is given. It is over 1 at the plasmon, so no clear window, in which it would stay under 1, opens there.", "At 633 nm, by axis, ε is 2.8 + 13i nearly perpendicular to the bc plane, 3.3 + 2.7i along b and 7.8 + 6.0i at 6° from c. Depending on the polarisation, the reflectance runs from 15 to 43%, a contrast of 28 points.", "Between 0.5 and 5 eV, a small sphere of it in water absorbs with its most prominent peak at 1.18 eV, where its cross-section for each volume is 22 μm² per μm³ and ε is −3.3 + 2.0i for the polarisation that absorbs most. The sphere's plasmon needs ε₁ near −3.5 and a small ε₂.", "From 0.43 eV to 1.28 eV the crystal is hyperbolic: ε₁ is negative for one polarisation and positive for another, and in both larger in size than ε₂. The loss matters least at 0.80 eV, where ε is −14 + 4.5i along b and 7.3 + 0.47i at 9° from c. Its lower end is set by the positive ε₁, and just beyond it ε is 4.4 + 4.9i at 47° from c. Its upper end is set by the negative ε₁, and just beyond it ε is −1.5 + 1.6i along b."]}, "run_times": {"this_property": ["r²SCAN+rVV10 single point with independent-particle optics (10 atoms, 192 k-points, 96-point k-mesh for the optics, 176 bands, k·p interpolation between the k-points): 51 s on 16 vCPUs (Intel Xeon)."]}}